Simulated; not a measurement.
{"formula": "PtAlRhO6", "space_group": "P-31c", "property": "electric field gradients and quadrupole couplings", "method": {"name": "r²SCAN", "program": "dft", "known_error": "In our tests on 74 crystals, none a known magnet or with a U, 83 quadrupole couplings lay typically 10% from the measured ones, but small ones can be far off, and in four salts with nearly degenerate d orbitals Fe's Mössbauer splittings were mostly 1.6 to 3 times too large."}, "notes": ["The gradients are for atoms at rest. Vzz is the tensor's principal value of largest size. A coupling is the size of eQVzz/h, for the isotope's tabulated quadrupole moment Q (Stone, IAEA, INDC(NDS)-0833, 2021).", "Spin–orbit coupling is left out, which can move the gradients at and beside Pt. In our tests it moved some heavy elements' by next to nothing, and Bi's in Bi₂Se₃ by over half.", "The gradients are those of the magnetic state, whose order, uneven filling of the orbitals or slight distortion can give a site a gradient or an asymmetry that the structure's symmetry forbids. Where it makes a site's atoms differ, the largest is given. An NQR line leaves out the hyperfine field of that order, which would split it.", "The remaining notes are on the crystal's structure and ground state.", "Without a U, r²SCAN can turn an insulating oxide or halide with moments into a metal.", "The magnetic orders were compared without spin–orbit coupling, which is strong on Rh, and can change which is lowest.", "r²SCAN can give a metal moments that are too large, or that the real one lacks, and can choose the wrong order."], "caution": "Some of these results are doubtful; see the notes after them.", "values": {"sites": {"Pt": {"Vzz_1e21_V_per_m2": null}, "Al": {"Vzz_1e21_V_per_m2": 0.28, "asymmetry": 0.0, "Vzz_axis": "along c", "isotope": "27Al", "quadrupole_coupling_size_MHz": 0.977, "highest_NQR_line_MHz": 0.293}, "Rh": {"Vzz_1e21_V_per_m2": 9.26, "asymmetry": 0.0}, "O": {"Vzz_1e21_V_per_m2": 10.3, "asymmetry": 0.71, "isotope": "17O", "quadrupole_coupling_size_MHz": 6.38, "highest_NQR_line_MHz": 1.77}}}, "structure": {"cell": {"a": 4.939, "c": 8.368}, "sites": [["Pt", "2c", "1/3", "2/3", 0.25], ["Al", "2d", "2/3", "1/3", 0.25], ["Rh", "2b", 0, 0, 0], ["O", "12i", 0.0171, 0.347, 0.6275]], "relaxed_in": "r²SCAN", "starting_structure": "a calculated one from the Alexandria database"}, "ground_state": {"method": "r²SCAN", "program": "dft", "energy_above_hull_meV_per_atom": 81, "magnetic_order": "ferromagnetic"}, "notes_on_the_results": {"notes": ["In 10²¹ V/m², Vzz comes out as +4.45 (asymmetry 0.00) at Pt. That isn't given as a value, since it's what is left of large parts that cancel, on which our codes have disagreed.", "By Löwdin's projections, Al's p orbital along the axis of Vzz holds 0.43 electrons, and the two across it 0.45 each on average. These counts move charge from anions to cations, so they compare only between sites with like neighbours, and to about 0.03 electron. In our tests an imbalance of under 0.2 electron followed the gradient poorly.", "At Rh and O, a coarser mesh of k-points may change the gradient by up to a quarter, or by 0.04 × 10²¹ V/m² where it is small.", "The remaining notes are on the crystal's structure and ground state.", "The Rh ions lie on a symmetry axis and, by a rough count from the net moment, may have their d level partly filled, and no run started from a Jahn–Teller distortion that alternates from ion to ion. So r²SCAN could have missed a gap that needs such a distortion, or an order of the orbitals or charges."]}, "run_times": {"this_property": ["r²SCAN single point with electric field gradients, 2 runs (18 atoms, spin-polarised): 33 s (600 k-points) and 56 s (1,296 k-points) on 16 vCPUs (Intel Xeon).", "r²SCAN single point (18 atoms, 600 k-points, spin-polarised): 32 s on 16 vCPUs (Intel Xeon).", "Together these used 32 vCPU-minutes."]}}